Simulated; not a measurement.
{"material": "amorphous Hf₀.₇Ga₀.₃O₁.₈₅ on Si₃Ge", "family": "amorphous insulators on silicon, germanium and other cubic channels", "design": {"channel": "Si3Ge", "host": "Hf", "guest": "Ga", "share": 0.3, "nitrogen": 0}, "what": "one periodic stack of amorphous Hf₀.₇Ga₀.₃O₁.₈₅ and Si₃Ge(001), with two interfaces", "formula": "Ga12Hf28Ge24O90Si64", "method": "A stack is periodic, with two abrupt interfaces on Si₃Ge(001), and has no native oxide, interlayer, hydrogen or fixed charge. The insulator has just enough extra anions to take the electrons of the faces' cut bonds. The channel is an unstrained, ordered cell of eight atoms, and not a random alloy. The insulator was melted and quenched between the faces by the learned potential PET-MAD, with every mass set to 25 u, under restraints that keep the channel whole, its back bonds free of anions, the anions apart and the film unpolarised. Then r²SCAN relaxed it for up to about eight steps at one k-point, with the channel's inner planes held, and lined up the two sides by the potentials at their atoms. The insulator's edges are medians over 6 cells of the glass alone, which PET-MAD quenched and r²SCAN relaxed. They are from PBE0 with 1/ε∞ of exact exchange, in one snapshot of PET-MAD's zero-point and 300 K vibrations. The channel's edges are HSE06's at r²SCAN's lattice, with the valence edge raised as spin–orbit coupling raises r²SCAN's. The code is our DFT code, but for the channel's lattice and spin–orbit shift and the glass's ε∞, which are VASP's.", "check_against_measurements": {"summary": "This method failed its check, against internal photoemission from one group on 12 channels and photoemission from seven groups on silicon. Between channels, a change in the insulator's conduction edge over the channel's valence edge was 0.68 eV off (root mean square), where 0.5 was allowed and predicting no change gives 0.70. A change of insulator was 0.69 eV off for electrons, against 0.64, and 0.87 for holes, against 0.92. Without silica, both were about twice as far off as predicting no change. Against internal photoemission, the conduction edges of insulators other than silica lay 0.5 eV too low on silicon, on average, and 0.5 eV too high on germanium. Barriers for holes were 0.7 eV too high on average, and Al₂O₃'s and HfO₂'s on silicon 0.9 to 2.3 eV too high. Nine of the alloy channels weren't compared, SiGe among them. The channel's gap, which the barrier for electrons subtracts, is unchecked, as are the density, the permittivity and the bonds.", "properties": {}}, "caveats": ["The potential feels no long-range field, and it sets where the ions near the interface end up, and so the interface's dipole. Melting eight pairs again in r²SCAN moved their mean barriers by up to 0.7 eV, and the standard errors leave that out.", "A stack has a gap if r²SCAN gives it over 0.3 eV at its one k-point. The others are averaged in, and the mean is unsound if they are the majority.", "By our own rule, a cell is partly crystallised if its cations' strongest Bragg peak is over half a perfect crystal's. Glassy ones have 0.15 to 0.4 of it, and some lie between.", "The hybrid's gaps of these glasses can miss those of real films by about 2 eV either way. Silica's is 9.9 eV against a measured 8.9 (Afanas'ev and Stesmans, 2000)."], "against_photoemission": "This very pair wasn't compared. In the check's HfO₂ on Si, the insulator's conduction edge over the channel's valence edge is 0.65 eV below the median of 3 series of measurements (whose values span 0.1 eV), and the barrier for holes is 1.12 eV above the median of 6 series of measurements (whose values span 0.6 eV). In the check's Hf₀.₇Si₀.₃O₂ on Si, the insulator's conduction edge over the channel's valence edge is 0.37 eV below the median of 2 series of measurements (whose values span 0.5 eV), and the barrier for holes is 1.20 eV above the median of 2 series of measurements (whose values span 0.6 eV). In the check's Hf₀.₉Si₀.₁O₂ on Si, the insulator's conduction edge over the channel's valence edge is 0.25 eV below one group's measured value, and the barrier for holes is 0.63 eV above one group's measured value. This design may miss by another amount.", "this_stack": {"electron_barrier_ev": 1.272, "hole_barrier_ev": 3.78, "r2scan_gap_at_one_k_point_ev": 1.158}, "mean_of_all_stacks": {"electron_barrier_ev": 1.527, "hole_barrier_ev": 3.525, "percent_with_a_gap": 70.0}, "partly_crystallised": false, "strongest_bragg_peak_of_the_cations": 0.251, "mean_atom_of_the_channel_faces": {"bonds_to_insulator_anions": 2.062, "bonds_to_insulator_cations": 0.0, "bonds_along_the_face": 0.0, "share_with_under_four_bonds": 0.0}, "largest_force_left_ev_angstrom": 0.106, "quench_ps": 13.8, "structure_from_learned_potential": {"lattice_angstrom": [[10.99, 0.0, 0.0], [0.0, 10.99, 0.0], [0.0, 0.0, 29.754]], "sites_fractional": [["Si", 0.0427, 0.0185, 0.4671], ["Si", 0.2372, 0.2337, 0.4622], ["Si", 0.0325, 0.5157, 0.4637], ["Si", 0.2357, 0.7332, 0.4642], ["Si", 0.5266, 0.0175, 0.4572], ["Si", 0.7292, 0.2147, 0.4617], ["Si", 0.5422, 0.5232, 0.4705], ["Si", 0.7407, 0.7272, 0.4597], ["Ge", 0.1273, 0.3707, 0.4163], ["Si", 0.3746, 0.1248, 0.4165], ["Ge", 0.1298, 0.8722, 0.4167], ["Si", 0.3863, 0.6235, 0.4232], ["Ge", 0.6305, 0.3762, 0.4204], ["Si", 0.8896, 0.1199, 0.4211], ["Ge", 0.6253, 0.8627, 0.415], ["Si", 0.8863, 0.6219, 0.4174], ["Si", 0.9988, 0.2485, 0.3706], ["Ge", 0.2526, 0.0006, 0.369], ["Si", 0.0002, 0.7509, 0.3699], ["Ge", 0.2572, 0.5024, 0.3718], ["Si", 0.4995, 0.2534, 0.3712], ["Ge", 0.7567, 0.9987, 0.3712], ["Si", 0.4958, 0.7445, 0.3702], ["Ge", 0.7549, 0.5007, 0.3707], ["Si", 0.1236, 0.1264, 0.3232], ["Si", 0.3764, 0.3736, 0.3232], ["Si", 0.1236, 0.6264, 0.3232], ["Si", 0.3764, 0.8736, 0.3232], ["Si", 0.6236, 0.1264, 0.3232], ["Si", 0.8764, 0.3736, 0.3232], ["Si", 0.6236, 0.6264, 0.3232], ["Si", 0.8764, 0.8736, 0.3232], ["Si", 0.9986, 0.0014, 0.278], ["Si", 0.2514, 0.2486, 0.278], ["Si", 0.9986, 0.5014, 0.278], ["Si", 0.2514, 0.7486, 0.278], ["Si", 0.4986, 0.0014, 0.278], ["Si", 0.7514, 0.2486, 0.278], ["Si", 0.4986, 0.5014, 0.278], ["Si", 0.7514, 0.7486, 0.278], ["Ge", 0.1236, 0.3736, 0.2319], ["Si", 0.3764, 0.1264, 0.2319], ["Ge", 0.1236, 0.8736, 0.2319], ["Si", 0.3764, 0.6264, 0.2319], ["Ge", 0.6236, 0.3736, 0.2319], ["Si", 0.8764, 0.1264, 0.2319], ["Ge", 0.6236, 0.8736, 0.2319], ["Si", 0.8764, 0.6264, 0.2319], ["Si", 0.9986, 0.2486, 0.1847], ["Ge", 0.2514, 0.0014, 0.1847], ["Si", 0.9986, 0.7486, 0.1847], ["Ge", 0.2514, 0.5014, 0.1847], ["Si", 0.4986, 0.2486, 0.1847], ["Ge", 0.7514, 0.0014, 0.1847], ["Si", 0.4986, 0.7486, 0.1847], ["Ge", 0.7514, 0.5014, 0.1847], ["Si", 0.1236, 0.1264, 0.1385], ["Si", 0.3764, 0.3736, 0.1385], ["Si", 0.1236, 0.6264, 0.1385], ["Si", 0.3764, 0.8736, 0.1385], ["Si", 0.6236, 0.1264, 0.1385], ["Si", 0.8764, 0.3736, 0.1385], ["Si", 0.6236, 0.6264, 0.1385], ["Si", 0.8764, 0.8736, 0.1385], ["Si", 0.9939, 0.005, 0.0944], ["Si", 0.2566, 0.2474, 0.0922], ["Si", 0.9983, 0.502, 0.0916], ["Si", 0.2532, 0.7463, 0.0922], ["Si", 0.4957, 0.003, 0.092], ["Si", 0.7449, 0.2525, 0.0918], ["Si", 0.5052, 0.4933, 0.0927], ["Si", 0.7553, 0.7443, 0.0949], ["Ge", 0.1256, 0.3726, 0.0474], ["Si", 0.3915, 0.1415, 0.0425], ["Ge", 0.1167, 0.874, 0.0504], ["Si", 0.3835, 0.6184, 0.048], ["Ge", 0.6123, 0.3591, 0.0398], ["Si", 0.867, 0.1257, 0.0472], ["Ge", 0.621, 0.8617, 0.052], ["Si", 0.8753, 0.6281, 0.0449], ["Si", 0.0034, 0.2399, 0.0045], ["Ge", 0.2275, 0.0262, 0.0069], ["Si", 0.9774, 0.7753, 0.0016], ["Ge", 0.2734, 0.4801, 0.9992], ["Si", 0.4757, 0.2746, 0.9724], ["Ge", 0.7517, 0.9736, 0.002], ["Si", 0.5195, 0.7267, 0.0029], ["Ge", 0.7314, 0.5177, 0.9958], ["O", 0.4873, 0.4637, 0.615], ["Hf", 0.7325, 0.9049, 0.762], ["O", 0.2542, 0.0273, 0.5522], ["O", 0.8175, 0.9771, 0.6618], ["Hf", 0.4722, 0.762, 0.8376], ["O", 0.2971, 0.2799, 0.8364], ["O", 0.3731, 0.7489, 0.7262], ["O", 0.2813, 0.5637, 0.5695], ["O", 0.1363, 0.1315, 0.4787], ["O", 0.902, 0.8389, 0.7576], ["O", 0.1812, 0.1881, 0.7633], ["Hf", 0.3811, 0.6625, 0.6178], ["O", 0.0158, 0.5475, 0.8945], ["Hf", 0.2838, 0.59, 0.7394], ["Hf", 0.9146, 0.6212, 0.6271], ["O", 0.8776, 0.8754, 0.9837], ["Hf", 0.7212, 0.9886, 0.8845], ["Hf", 0.6774, 0.8753, 0.6379], ["O", 0.9866, 0.6759, 0.8129], ["O", 0.3852, 0.0258, 0.8717], ["O", 0.4245, 0.29, 0.7075], ["Ga", 0.2448, 0.9125, 0.8517], ["Hf", 0.0683, 0.3449, 0.6258], ["Hf", 0.1734, 0.8772, 0.5647], ["O", 0.215, 0.5483, 0.8536], ["O", 0.2545, 0.9861, 0.9487], ["O", 0.2857, 0.8209, 0.6156], ["O", 0.8967, 0.0078, 0.9014], ["O", 0.357, 0.8779, 0.8046], ["O", 0.7516, 0.5035, 0.6054], ["O", 0.5554, 0.0439, 0.6903], ["O", 0.8721, 0.3261, 0.7507], ["O", 0.9586, 0.7462, 0.6736], ["O", 0.7165, 0.0925, 0.7633], ["Hf", 0.2453, 0.8699, 0.7492], ["Ga", 0.0619, 0.5278, 0.8267], ["O", 0.9483, 0.5194, 0.6843], ["O", 0.5212, 0.4773, 0.5243], ["O", 0.6476, 0.6249, 0.4813], ["O", 0.0494, 0.5121, 0.6036], ["O", 0.6621, 0.9982, 0.9508], ["Hf", 0.4136, 0.9712, 0.6555], ["O", 0.4619, 0.1632, 0.7826], ["O", 0.163, 0.0616, 0.8626], ["O", 0.008, 0.3715, 0.8345], ["O", 0.4674, 0.1582, 0.9369], ["Hf", 0.959, 0.6621, 0.7386], ["O", 0.5627, 0.3689, 0.944], ["O", 0.4792, 0.2332, 0.5688], ["O", 0.5101, 0.3562, 0.857], ["Hf", 0.6327, 0.454, 0.8936], ["O", 0.0422, 0.1923, 0.586], ["O", 0.8028, 0.7928, 0.5025], ["Hf", 0.798, 0.2403, 0.8035], ["Ga", 0.6063, 0.5462, 0.5766], ["O", 0.0108, 0.4761, 0.5157], ["Ga", 0.3315, 0.2648, 0.7644], ["O", 0.5301, 0.01, 0.5111], ["O", 0.0853, 0.5065, 0.7604], ["O", 0.7144, 0.1957, 0.6102], ["O", 0.7778, 0.3605, 0.8626], ["O", 0.6497, 0.3521, 0.6856], ["O", 0.0191, 0.9443, 0.5151], ["Hf", 0.1661, 0.1159, 0.6984], ["O", 0.252, 0.5595, 0.9486], ["O", 0.8047, 0.5793, 0.7534], ["O", 0.451, 0.8199, 0.9696], ["Hf", 0.1032, 0.2117, 0.8301], ["O", 0.2536, 0.7919, 0.5139], ["O", 0.5224, 0.5877, 0.8671], ["O", 0.9383, 0.3256, 0.9677], ["Hf", 0.9317, 0.389, 0.9038], ["Hf", 0.0654, 0.0471, 0.9177], ["Ga", 0.5438, 0.7294, 0.7214], ["Hf", 0.5794, 0.1909, 0.7287], ["O", 0.0623, 0.7227, 0.9627], ["O", 0.5623, 0.556, 0.7164], ["O", 0.2393, 0.3162, 0.5969], ["O", 0.3462, 0.3438, 0.9782], ["O", 0.0835, 0.8447, 0.8836], ["O", 0.0904, 0.125, 0.9831], ["O", 0.3249, 0.0088, 0.7156], ["Hf", 0.3798, 0.3764, 0.5585], ["O", 0.3306, 0.4295, 0.7711], ["O", 0.5668, 0.8769, 0.8826], ["O", 0.14, 0.6203, 0.4786], ["O", 0.0393, 0.2243, 0.8981], ["O", 0.0036, 0.1066, 0.6699], ["O", 0.1093, 0.9404, 0.7075], ["Hf", 0.9731, 0.8512, 0.8271], ["O", 0.3883, 0.6285, 0.7976], ["O", 0.6909, 0.8099, 0.7036], ["O", 0.6507, 0.1325, 0.8541], ["O", 0.5473, 0.9831, 0.6067], ["Ga", 0.0029, 0.3927, 0.7245], ["O", 0.2978, 0.3109, 0.5035], ["Hf", 0.4631, 0.1789, 0.8509], ["O", 0.149, 0.7114, 0.7381], ["Ga", 0.1165, 0.5769, 0.5489], ["O", 0.6467, 0.3309, 0.7729], ["O", 0.6272, 0.1199, 0.4426], ["O", 0.6157, 0.6324, 0.9792], ["Ga", 0.4783, 0.437, 0.6792], ["O", 0.269, 0.0952, 0.6411], ["O", 0.0252, 0.7187, 0.5693], ["Ga", 0.209, 0.151, 0.5857], ["Hf", 0.8875, 0.1145, 0.6168], ["O", 0.316, 0.7761, 0.8829], ["O", 0.9437, 0.1362, 0.8129], ["O", 0.1224, 0.3155, 0.6893], ["Ga", 0.7375, 0.349, 0.6324], ["O", 0.5334, 0.6903, 0.5842], ["O", 0.3383, 0.5502, 0.6752], ["O", 0.0137, 0.9384, 0.6047], ["O", 0.1258, 0.9075, 0.7997], ["Ga", 0.9807, 0.9161, 0.6691], ["Hf", 0.6093, 0.1118, 0.5593], ["Hf", 0.4485, 0.9674, 0.9309], ["O", 0.7209, 0.2081, 0.5157], ["O", 0.4981, 0.7995, 0.6597], ["Ga", 0.7012, 0.46, 0.7378], ["O", 0.7795, 0.9936, 0.5744], ["Hf", 0.1607, 0.6689, 0.9096], ["Hf", 0.8877, 0.8567, 0.5545], ["O", 0.8961, 0.3028, 0.6396], ["Hf", 0.374, 0.4754, 0.8357], ["O", 0.5887, 0.7965, 0.7817], ["O", 0.7881, 0.8966, 0.8297], ["O", 0.7791, 0.4914, 0.9367], ["O", 0.7927, 0.757, 0.6048]]}, "structure_after_r2scan": {"lattice_angstrom": [[10.99, 0.0, 0.0], [0.0, 10.99, 0.0], [0.0, 0.0, 29.754]], "sites_fractional": [["Si", 0.0335, 0.0197, 0.4665], ["Si", 0.2284, 0.2327, 0.4605], ["Si", 0.0234, 0.518, 0.461], ["Si", 0.2261, 0.7349, 0.4634], ["Si", 0.5173, 0.017, 0.4558], ["Si", 0.7166, 0.2173, 0.4633], ["Si", 0.5313, 0.5267, 0.4702], ["Si", 0.732, 0.7252, 0.4573], ["Ge", 0.1204, 0.3713, 0.4152], ["Si", 0.369, 0.1257, 0.416], ["Ge", 0.1225, 0.8745, 0.4164], ["Si", 0.3798, 0.6271, 0.4235], ["Ge", 0.6224, 0.3775, 0.4213], ["Si", 0.8815, 0.1241, 0.4229], ["Ge", 0.6178, 0.863, 0.4141], ["Si", 0.8793, 0.6228, 0.4158], ["Si", 0.9946, 0.2458, 0.3701], ["Ge", 0.2501, 0.9993, 0.3685], ["Si", 0.9977, 0.7501, 0.369], ["Ge", 0.2549, 0.5022, 0.3715], ["Si", 0.4973, 0.2518, 0.3709], ["Ge", 0.7545, 0.9995, 0.3715], ["Si", 0.4927, 0.7427, 0.369], ["Ge", 0.7503, 0.4982, 0.37], ["Si", 0.1236, 0.1264, 0.3232], ["Si", 0.3764, 0.3736, 0.3232], ["Si", 0.1236, 0.6264, 0.3232], ["Si", 0.3764, 0.8736, 0.3232], ["Si", 0.6236, 0.1264, 0.3232], ["Si", 0.8764, 0.3736, 0.3232], ["Si", 0.6236, 0.6264, 0.3232], ["Si", 0.8764, 0.8736, 0.3232], ["Si", 0.9986, 0.0014, 0.278], ["Si", 0.2514, 0.2486, 0.278], ["Si", 0.9986, 0.5014, 0.278], ["Si", 0.2514, 0.7486, 0.278], ["Si", 0.4986, 0.0014, 0.278], ["Si", 0.7514, 0.2486, 0.278], ["Si", 0.4986, 0.5014, 0.278], ["Si", 0.7514, 0.7486, 0.278], ["Ge", 0.1236, 0.3736, 0.2319], ["Si", 0.3764, 0.1264, 0.2319], ["Ge", 0.1236, 0.8736, 0.2319], ["Si", 0.3764, 0.6264, 0.2319], ["Ge", 0.6236, 0.3736, 0.2319], ["Si", 0.8764, 0.1264, 0.2319], ["Ge", 0.6236, 0.8736, 0.2319], ["Si", 0.8764, 0.6264, 0.2319], ["Si", 0.9986, 0.2486, 0.1847], ["Ge", 0.2514, 0.0014, 0.1847], ["Si", 0.9986, 0.7486, 0.1847], ["Ge", 0.2514, 0.5014, 0.1847], ["Si", 0.4986, 0.2486, 0.1847], ["Ge", 0.7514, 0.0014, 0.1847], ["Si", 0.4986, 0.7486, 0.1847], ["Ge", 0.7514, 0.5014, 0.1847], ["Si", 0.1236, 0.1264, 0.1385], ["Si", 0.3764, 0.3736, 0.1385], ["Si", 0.1236, 0.6264, 0.1385], ["Si", 0.3764, 0.8736, 0.1385], ["Si", 0.6236, 0.1264, 0.1385], ["Si", 0.8764, 0.3736, 0.1385], ["Si", 0.6236, 0.6264, 0.1385], ["Si", 0.8764, 0.8736, 0.1385], ["Si", 0.993, 0.0052, 0.095], ["Si", 0.2581, 0.2491, 0.0906], ["Si", 0.9961, 0.5051, 0.0908], ["Si", 0.2533, 0.7445, 0.0925], ["Si", 0.4998, 0.0032, 0.0891], ["Si", 0.7425, 0.2578, 0.0934], ["Si", 0.5046, 0.496, 0.0936], ["Si", 0.7541, 0.7457, 0.0944], ["Ge", 0.1248, 0.3746, 0.047], ["Si", 0.3887, 0.1391, 0.037], ["Ge", 0.116, 0.8725, 0.0518], ["Si", 0.3795, 0.6144, 0.0469], ["Ge", 0.6006, 0.354, 0.0426], ["Si", 0.8662, 0.132, 0.0494], ["Ge", 0.6286, 0.8646, 0.0479], ["Si", 0.869, 0.6307, 0.0422], ["Si", 0.9997, 0.2442, 0.0054], ["Ge", 0.2078, 0.0263, 0.0045], ["Si", 0.9797, 0.7809, 0.002], ["Ge", 0.2712, 0.4694, 0.9956], ["Si", 0.4378, 0.2347, 0.9654], ["Ge", 0.7666, 0.9841, 0.0002], ["Si", 0.5155, 0.7267, 0.0036], ["Ge", 0.7152, 0.5131, 0.998], ["O", 0.4574, 0.4645, 0.615], ["Hf", 0.6947, 0.8956, 0.7584], ["O", 0.2381, 0.0242, 0.557], ["O", 0.773, 0.9551, 0.6541], ["Hf", 0.4411, 0.7386, 0.837], ["O", 0.2592, 0.2578, 0.8373], ["O", 0.3347, 0.7305, 0.7266], ["O", 0.2574, 0.5662, 0.5703], ["O", 0.1302, 0.1299, 0.4792], ["O", 0.8651, 0.8312, 0.7541], ["O", 0.1404, 0.1717, 0.7636], ["Hf", 0.3504, 0.6594, 0.6209], ["O", 0.9844, 0.537, 0.8951], ["Hf", 0.2492, 0.5735, 0.7403], ["Hf", 0.8828, 0.6132, 0.6246], ["O", 0.9094, 0.9028, 0.9787], ["Hf", 0.689, 0.9722, 0.8815], ["Hf", 0.6304, 0.8441, 0.6339], ["O", 0.943, 0.6645, 0.8104], ["O", 0.3407, 0.0008, 0.8598], ["O", 0.3854, 0.2851, 0.7066], ["Ga", 0.1988, 0.8985, 0.8471], ["Hf", 0.0396, 0.3443, 0.6258], ["Hf", 0.1491, 0.874, 0.563], ["O", 0.1835, 0.5442, 0.8493], ["O", 0.206, 0.9625, 0.9469], ["O", 0.2524, 0.8127, 0.6153], ["O", 0.8797, 0.9451, 0.8847], ["O", 0.2991, 0.8246, 0.8049], ["O", 0.7222, 0.4969, 0.6066], ["O", 0.5092, 0.0451, 0.6886], ["O", 0.8232, 0.3237, 0.7504], ["O", 0.9189, 0.7342, 0.6721], ["O", 0.6769, 0.0833, 0.7594], ["Hf", 0.202, 0.8526, 0.7465], ["Ga", 0.0243, 0.5196, 0.8264], ["O", 0.9168, 0.5073, 0.682], ["O", 0.5007, 0.4845, 0.5246], ["O", 0.6404, 0.6244, 0.4814], ["O", 0.021, 0.5102, 0.6016], ["O", 0.7027, 0.0161, 0.9466], ["Hf", 0.376, 0.9718, 0.6533], ["O", 0.424, 0.1532, 0.7808], ["O", 0.1153, 0.0433, 0.8671], ["O", 0.9893, 0.3585, 0.8401], ["O", 0.4233, 0.1242, 0.9264], ["Hf", 0.92, 0.6505, 0.7374], ["O", 0.5502, 0.317, 0.9454], ["O", 0.4554, 0.2324, 0.5694], ["O", 0.4707, 0.3368, 0.8606], ["Hf", 0.5982, 0.4286, 0.897], ["O", 0.0152, 0.187, 0.5887], ["O", 0.7948, 0.7966, 0.4984], ["Hf", 0.7477, 0.2251, 0.804], ["Ga", 0.5799, 0.5451, 0.578], ["O", 0.9959, 0.4777, 0.5128], ["Ga", 0.2905, 0.2491, 0.7645], ["O", 0.5112, 0.008, 0.5097], ["O", 0.0402, 0.4914, 0.761], ["O", 0.6822, 0.1872, 0.6126], ["O", 0.741, 0.347, 0.8627], ["O", 0.6147, 0.3434, 0.6853], ["O", 0.0068, 0.9456, 0.5145], ["Hf", 0.1216, 0.1008, 0.6985], ["O", 0.2408, 0.5448, 0.9446], ["O", 0.7626, 0.5743, 0.75], ["O", 0.4452, 0.8233, 0.9713], ["Hf", 0.061, 0.1906, 0.8314], ["O", 0.2396, 0.7941, 0.5134], ["O", 0.4885, 0.5682, 0.8693], ["O", 0.9377, 0.3333, 0.9687], ["Hf", 0.8978, 0.3764, 0.9053], ["Hf", 0.0142, 0.0261, 0.9212], ["Ga", 0.5047, 0.7162, 0.7231], ["Hf", 0.5394, 0.1861, 0.7273], ["O", 0.0546, 0.7174, 0.9623], ["O", 0.5248, 0.5451, 0.7153], ["O", 0.2105, 0.3171, 0.5947], ["O", 0.323, 0.3285, 0.9686], ["O", 0.0713, 0.8019, 0.8725], ["O", 0.0771, 0.1278, 0.981], ["O", 0.2845, 0.9914, 0.7144], ["Hf", 0.3566, 0.3747, 0.5583], ["O", 0.2849, 0.4121, 0.7727], ["O", 0.5386, 0.8652, 0.8815], ["O", 0.1305, 0.6211, 0.4765], ["O", 0.9659, 0.1911, 0.8988], ["O", 0.9517, 0.0915, 0.6745], ["O", 0.0743, 0.9206, 0.7014], ["Hf", 0.9333, 0.8446, 0.825], ["O", 0.3732, 0.6002, 0.7961], ["O", 0.6483, 0.7936, 0.7011], ["O", 0.6192, 0.1178, 0.8497], ["O", 0.522, 0.9724, 0.6054], ["Ga", 0.96, 0.3795, 0.724], ["O", 0.2854, 0.3122, 0.5019], ["Hf", 0.4234, 0.1588, 0.8512], ["O", 0.1118, 0.6931, 0.737], ["Ga", 0.0945, 0.5782, 0.5482], ["O", 0.6037, 0.3235, 0.774], ["O", 0.6242, 0.1147, 0.4436], ["O", 0.6023, 0.6268, 0.9776], ["Ga", 0.4421, 0.4287, 0.6785], ["O", 0.2302, 0.099, 0.6433], ["O", 0.0074, 0.7205, 0.5665], ["Ga", 0.1808, 0.1509, 0.5859], ["Hf", 0.8556, 0.1072, 0.6165], ["O", 0.3058, 0.7743, 0.8896], ["O", 0.9014, 0.1318, 0.8091], ["O", 0.0811, 0.3012, 0.6894], ["Ga", 0.7075, 0.3414, 0.6333], ["O", 0.5209, 0.6924, 0.594], ["O", 0.299, 0.5389, 0.6748], ["O", 0.9838, 0.9358, 0.6043], ["O", 0.082, 0.9145, 0.7949], ["Ga", 0.9358, 0.9039, 0.6674], ["Hf", 0.5869, 0.1088, 0.5585], ["Hf", 0.3796, 0.9223, 0.9223], ["O", 0.6946, 0.217, 0.5171], ["O", 0.4505, 0.7993, 0.6615], ["Ga", 0.6673, 0.4466, 0.7379], ["O", 0.7626, 0.0047, 0.5655], ["Hf", 0.1327, 0.6492, 0.9085], ["Hf", 0.8654, 0.8596, 0.553], ["O", 0.8672, 0.2978, 0.6368], ["Hf", 0.3399, 0.4565, 0.8366], ["O", 0.5473, 0.7888, 0.7805], ["O", 0.7429, 0.8826, 0.8234], ["O", 0.749, 0.4712, 0.9377], ["O", 0.7678, 0.7484, 0.5986]]}, "definitions": "The barrier for holes is the channel's valence edge less the insulator's, and that for electrons is the insulator's conduction edge less the channel's. By our own rule, the glass's valence edge passes over one filled level for every 20 anions, which in oxides usually puts it 0.2 to 0.7 eV under the highest, and with nitrogen can put it further. Its conduction edge passes over up to as many empty levels that are spread over fewer than ten atoms.", "run_times": ["r²SCAN and HSE06 on the channel's crystal in our DFT code (8 atoms): 120 s on 16 vCPUs (Intel Xeon).", "melt, quench and vibrations of the glass with PET-MAD, 6 runs (114 atoms): 1,248 to 3,515 s each on 4 vCPUs (AMD EPYC, Intel Xeon).", "r²SCAN relaxation of the glass in our DFT code, 6 runs (114 atoms): 141 to 385 s each on 16 vCPUs (AMD EPYC).", "levels of the glass in our DFT code, once with HSE06 and twice with dielectric-dependent PBE0, 6 runs (114 atoms): 635 to 1,113 s each on 16 vCPUs (AMD EPYC, Intel Xeon).", "melt and quench of the insulator on the channel with PET-MAD, 10 runs (218 atoms): 560 to 1,276 s each on 16 vCPUs (AMD EPYC, Intel Xeon).", "r²SCAN relaxation of the stack in our DFT code, 10 runs (218 atoms): 152 to 430 s each on 16 vCPUs (AMD EPYC, Intel Xeon)."]}